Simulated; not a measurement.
{"formula": "Sc2O2S", "space_group": "P6_3/mmc", "property": "elastic stiffness", "method": {"name": "r²SCAN, from the stresses under strains of about 1% with the atoms relaxed, at 0 K", "program": "dft", "known_error": "In our tests of r²SCAN on semiconductors and insulators without moments, the bulk modulus was typically 6% from the measured one (167 crystals), and the shear modulus 4%, mostly too high (57)."}, "notes": ["The constants are the independent ones, in Voigt's notation, with x along a and y in the plane of a and b.", "The first three moduli are a polycrystal's, as Hill's means of Reuss's and Voigt's bounds, and they give the sound speeds and the Debye temperature. The hydrostatic bulk modulus is a single crystal's, in the limit of zero pressure. The minimum conductivity is Cahill's estimate of what vibrations alone would carry in the same solid fully disordered, at high temperature, and isn't the crystal's.", "An elastically stable crystal can still have unstable vibrations.", "The remaining notes are on the crystal's structure and ground state.", "The gap in r²SCAN is typically 20 to 30% too narrow, by our tests."], "values": {"bulk_modulus_GPa": 151, "shear_modulus_GPa": 74.9, "young_modulus_GPa": 193, "poisson_ratio": 0.29, "elastically_stable": true, "elastic_constants_GPa": {"C11": 241, "C12": 114, "C13": 96.2, "C33": 260, "C44": 85.0}, "density_g_per_cm3": 3.78, "hydrostatic_bulk_modulus_GPa": 151, "bulk_modulus_bounds_GPa": [151, 151], "shear_modulus_bounds_GPa": [74.2, 75.7], "universal_anisotropy_index": 0.1, "bulk_over_shear_modulus": 2.01, "young_moduli_along_x_y_z_GPa": [175, 175, 208], "linear_compressibilities_along_x_y_z_per_TPa": [2.22, 2.22, 2.2], "longitudinal_sound_speed_km_per_s": 8.14, "transverse_sound_speed_km_per_s": 4.45, "mean_sound_speed_km_per_s": 4.96, "debye_temperature_K": 620, "minimum_lattice_thermal_conductivity_W_per_m_K": 1.7}, "structure": {"cell": {"a": 3.528, "c": 12.544}, "sites": [["Sc", "4f", "1/3", "2/3", 0.1066], ["O", "4f", "1/3", "2/3", 0.5652], ["S", "2b", 0, 0, 0.25]], "relaxed_in": "r²SCAN", "starting_structure": "a measured one from the Crystallography Open Database"}, "ground_state": {"method": "r²SCAN", "program": "dft", "energy_above_hull_meV_per_atom": 0, "magnetic_order": "none"}, "run_times": {"this_property": ["r²SCAN relaxation in a fixed cell for the elastic constants, 2 runs (10 atoms, 192 k-points): 12 s (3 steps) and 15 s (4 steps) on 4 vCPUs (AMD EPYC).", "r²SCAN relaxation in a fixed cell for the elastic constants, 2 runs (10 atoms, 192 k-points): 15 s (4 steps) and 19 s (5 steps) on 16 vCPUs (AMD EPYC).", "Together these used 11 vCPU-minutes."]}}